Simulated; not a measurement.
{"material": "TiN(001) on Mo₂C(110) (ζ-Fe₂N structure)", "family": "metal films on conducting carbides and nitrides", "design": {"metal": "TiN(001)", "substrate": "Mo2C(110)"}, "interface": "TiN(001) on Mo₂C(110) (ζ-Fe₂N structure)", "metal_structure": "rock salt", "model": "A clean film on a clean face, at 0 K. It is strained to a common cell with at least six of its atoms to a layer, and never to a smaller one or a multiple of that, even where the two lattices match, so it usually meets the face at many different sites. The work of adhesion is the work to part them, or twice the metal's surface energy if that is less. The contact angle follows from it by the Young–Dupré equation.", "method": "r²SCAN+rVV10 with PAW at 450 eV, in the DFT code. The learned potential PET-MAD searched for the face's reconstruction and the film's placing, and DFT relaxed the lowest that it found, with the ceramic's lower half held and the film's outer layers rigid. There is no dipole correction. Each material's crystal and surface energy, and an insulator's band edges, were calculated once beforehand, and aren't among this design's timed runs.", "check_against_measurements": {"summary": "The work of adhesion was compared with published wetting, mostly read at second hand (Samsonov 1980, Xiao 1996, Nicholas 1998, Frage 2002, and others). Nearly all is of liquid drops, whose works were divided by 0.78, the median ratio of the liquids' measured tensions to the calculated surface energies. Only six pairs on these crystals were scored, too few for a verdict. Changes between Ag, Cu, Co and Ni on TiN were 0.89 J/m² off, against 1.68 for predicting none. The one change of substrate was 2.7 J/m² off, against a single doubtful angle for Co on ZrN, so the least change is supported only for a change of metal. On TiN and TiC, Ag, Cu, Co and Sn came out 0.5 to 1.2 J/m² too high. Pairs that reacted in the laboratory or were disputed were left out, though some are allowed here, such as Co on TiC. The angle was not scored, and the height is unchecked. Those six are all on the rock salt structure. Two that were found later, Cu on Mo₂C and Ag on Ti₂SnC, were missed by 0.1 and 0.2 J/m². The second was calculated to wet fully, so its value is just twice silver's surface energy. The other structures are unchecked, as are films of Sb, Bi and compounds.", "properties": {"work of adhesion": {"bar": "missed, with an error in a change of 1.30 J/m² where at most 0.45 was allowed, on 4 independent changes where 8 were needed", "least_change_taken_as_resolved": "1.5 J/m²"}}}, "warnings": ["The film is perfectly ordered, and none of its elements is let gather at a face. Its contact angle is only formal."], "work_of_adhesion_J_per_m2": 2.87, "work_to_part_J_per_m2": 2.87, "work_to_part_before_sides_relax_J_per_m2": 3.99, "work_to_part_by_PET_MAD_J_per_m2": 2.15, "given_back_as_sides_relax_J_per_m2": {"film": 0.66, "ceramic": 0.46}, "contact_angle_degrees": 52, "metal_surface_energy_J_per_m2": 1.78, "ceramic_surface_energy_mean_of_both_faces_J_per_m2": 3.33, "first_layer_above_highest_ceramic_atom_angstrom": 1.88, "first_layer_to_nearest_ceramic_atom": {"N–Mo": {"least_angstrom": 2.06, "mean_angstrom": 2.52, "film_atoms": 9, "film_atoms_near_the_least": 5, "near_means_within_angstrom": 0.35}, "N–C": {"least_angstrom": 2.99, "mean_angstrom": 3.24, "film_atoms": 9, "film_atoms_near_the_least": 6, "near_means_within_angstrom": 0.35}, "Ti–Mo": {"least_angstrom": 2.59, "mean_angstrom": 2.74, "film_atoms": 9, "film_atoms_near_the_least": 8, "near_means_within_angstrom": 0.35}, "Ti–C": {"least_angstrom": 2.43, "mean_angstrom": 3.19, "film_atoms": 9, "film_atoms_near_the_least": 2, "near_means_within_angstrom": 0.35}}, "in_the_top_angstrom_of_a_cell_of_the_bare_face": "4 Mo and 2 C", "area_angstrom2": 79.7, "film_principal_strains": [0.038, -0.0445], "angle_as_laid_between_film_shortest_in_plane_bond_and_face_shortest_repeat_degrees": 11.9, "k_mesh": [3, 3, 1], "crystals": ["Mo₂C is indexed in Pbcn, with a = 4.718 Å, b = 6.040 Å, c = 5.197 Å, as DFT relaxed it. It started from the Materials Project's entry mp-1552, which PET-MAD relaxed first."], "structure_relaxed_by_PET_MAD": {"cell_angstrom": [[-7.664, 5.197, 0.0], [-7.664, -5.197, 0.0], [0.0, 0.0, 29.274]], "elements": ["Mo", "Mo", "Mo", "Mo", "Mo", "Mo", "Mo", "Mo", "C", "C", "C", "C", "C", "C", "C", "C", "Mo", "Mo", "Mo", "Mo", "Mo", "Mo", "Mo", "Mo", "Mo", "Mo", "Mo", "Mo", "Mo", "Mo", "Mo", "Mo", "C", "C", "C", "C", "C", "C", "C", "C", "Mo", "Mo", "Mo", "Mo", "Mo", "Mo", "Mo", "Mo", "Mo", "Mo", "Mo", "Mo", "Mo", "Mo", "Mo", "Mo", "C", "C", "C", "C", "C", "C", "C", "C", "Mo", "Mo", "Mo", "Mo", "Mo", "Mo", "Mo", "Mo", "Ti", "Ti", "Ti", "Ti", "Ti", "Ti", "Ti", "Ti", "Ti", "N", "N", "N", "N", "N", "N", "N", "N", "N", "Ti", "Ti", "Ti", "Ti", "Ti", "Ti", "Ti", "Ti", "Ti", "N", "N", "N", "N", "N", "N", "N", "N", "N", "Ti", "Ti", "Ti", "Ti", "Ti", "Ti", "Ti", "Ti", "Ti", "N", "N", "N", "N", "N", "N", "N", "N", "N", "Ti", "Ti", "Ti", "Ti", "Ti", "Ti", "Ti", "Ti", "Ti", "N", "N", "N", "N", "N", "N", "N", "N", "N"], "positions_angstrom": [[-3.366, 2.209, 5.5], [-11.03, 2.209, 5.5], [-7.199, 0.388, 5.5], [-7.199, -4.809, 5.5], [-8.489, -2.085, 6.356], [-8.489, 3.112, 6.356], [-12.32, -0.514, 6.356], [-4.656, -0.514, 6.356], [-10.36, -1.188, 5.951], [-2.696, -1.188, 5.951], [-6.528, 3.788, 5.952], [-6.528, -1.41, 5.952], [-7.717, -3.892, 7.166], [-7.717, 1.306, 7.166], [-3.885, 1.293, 7.166], [-11.549, 1.293, 7.166], [-1.97, 0.374, 7.127], [-9.634, 0.374, 7.127], [-5.802, 2.224, 7.127], [-5.802, -2.974, 7.127], [-14.597, -0.432, 8.102], [-6.932, -0.432, 8.102], [-10.766, -2.167, 8.102], [-10.766, 3.03, 8.102], [-8.235, -2.992, 8.992], [-8.235, 2.206, 8.992], [-4.404, 0.393, 8.992], [-12.068, 0.393, 8.992], [-5.556, 3.013, 9.909], [-5.556, -2.185, 9.909], [-9.388, -0.414, 9.909], [-1.724, -0.414, 9.909], [-7.485, 3.898, 9.95], [-7.485, -1.299, 9.95], [-11.317, -1.299, 9.95], [-3.652, -1.299, 9.95], [-4.809, 1.294, 10.86], [-12.476, 1.302, 10.87], [-8.656, -3.923, 10.855], [-8.668, 1.288, 10.888], [-6.742, 0.425, 10.884], [-14.39, 0.41, 10.888], [-10.574, -3.006, 10.888], [-10.583, 2.215, 10.962], [-11.713, -0.394, 11.824], [-4.069, -0.408, 11.851], [-7.881, -2.234, 11.752], [-7.887, 2.986, 11.814], [-5.252, 2.219, 12.712], [-5.23, -3.025, 12.778], [-1.522, 0.36, 12.696], [-9.193, 0.467, 12.79], [-14.101, -0.343, 13.641], [-6.447, -0.307, 13.598], [-10.308, -2.185, 13.725], [-10.293, 2.95, 13.762], [-12.153, -1.176, 13.697], [-4.54, -1.295, 13.768], [-8.393, -1.311, 13.486], [-8.388, 3.849, 13.627], [-9.55, -3.877, 14.66], [-9.454, 1.269, 14.877], [-5.662, 1.318, 14.678], [-13.371, 1.298, 14.718], [-7.662, -3.098, 14.345], [-7.6, 2.146, 14.55], [-3.759, 0.476, 14.537], [-11.412, 0.468, 14.937], [-8.59, -0.617, 15.388], [-0.916, -0.331, 15.424], [-5.196, 3.173, 15.413], [-5.554, -2.048, 15.514], [-13.464, 0.479, 16.965], [-16.024, 2.175, 17.237], [-17.835, -0.082, 17.527], [-19.253, -2.485, 17.518], [-18.532, 3.871, 17.305], [-20.23, 1.526, 17.491], [-22.001, -0.624, 17.554], [-15.112, -1.93, 17.464], [-24.545, 1.106, 17.358], [-20.682, 3.621, 17.42], [-15.593, 0.147, 17.379], [-17.269, -2.107, 17.436], [-11.324, 0.726, 17.269], [-18.113, 1.891, 17.506], [-19.865, -0.46, 17.293], [-13.827, 2.47, 17.444], [-22.378, 1.312, 17.508], [-16.424, 4.221, 17.424], [-11.339, 0.718, 19.543], [-13.864, 2.444, 19.513], [-15.552, 0.17, 19.511], [-17.265, -2.152, 19.556], [-16.446, 4.2, 19.514], [-18.119, 1.908, 19.569], [-19.841, -0.428, 19.562], [-20.68, 3.652, 19.501], [-22.399, 1.324, 19.589], [-13.445, 0.447, 19.48], [-15.983, 2.18, 19.477], [-17.696, -0.125, 19.562], [-19.402, -2.452, 19.544], [-18.559, 3.92, 19.487], [-20.253, 1.611, 19.548], [-21.972, -0.718, 19.57], [-15.137, -1.852, 19.537], [-24.526, 1.023, 19.507], [-13.442, 0.449, 21.661], [-15.997, 2.181, 21.661], [-17.7, -0.129, 21.661], [-19.403, -2.439, 21.661], [-18.552, 3.914, 21.661], [-20.255, 1.604, 21.661], [-21.958, -0.706, 21.661], [-15.145, -1.861, 21.661], [-24.513, 1.026, 21.661], [-20.681, 3.625, 21.661], [-15.571, 0.16, 21.661], [-17.274, -2.15, 21.661], [-11.313, 0.738, 21.661], [-18.126, 1.892, 21.661], [-19.829, -0.418, 21.661], [-13.868, 2.47, 21.661], [-22.384, 1.315, 21.661], [-16.423, 4.202, 21.661], [-11.313, 0.738, 23.774], [-13.868, 2.47, 23.774], [-15.571, 0.16, 23.774], [-17.274, -2.15, 23.774], [-16.423, 4.202, 23.774], [-18.126, 1.892, 23.774], [-19.829, -0.418, 23.774], [-20.681, 3.625, 23.774], [-22.384, 1.315, 23.774], [-13.442, 0.449, 23.774], [-15.997, 2.181, 23.774], [-17.7, -0.129, 23.774], [-19.403, -2.439, 23.774], [-18.552, 3.914, 23.774], [-20.255, 1.604, 23.774], [-21.958, -0.706, 23.774], [-15.145, -1.861, 23.774], [-24.513, 1.026, 23.774]]}, "structure_relaxed_by_DFT": {"cell_angstrom": [[-7.664, 5.197, 0.0], [-7.664, -5.197, 0.0], [0.0, 0.0, 29.274]], "elements": ["Mo", "Mo", "Mo", "Mo", "Mo", "Mo", "Mo", "Mo", "C", "C", "C", "C", "C", "C", "C", "C", "Mo", "Mo", "Mo", "Mo", "Mo", "Mo", "Mo", "Mo", "Mo", "Mo", "Mo", "Mo", "Mo", "Mo", "Mo", "Mo", "C", "C", "C", "C", "C", "C", "C", "C", "Mo", "Mo", "Mo", "Mo", "Mo", "Mo", "Mo", "Mo", "Mo", "Mo", "Mo", "Mo", "Mo", "Mo", "Mo", "Mo", "C", "C", "C", "C", "C", "C", "C", "C", "Mo", "Mo", "Mo", "Mo", "Mo", "Mo", "Mo", "Mo", "Ti", "Ti", "Ti", "Ti", "Ti", "Ti", "Ti", "Ti", "Ti", "N", "N", "N", "N", "N", "N", "N", "N", "N", "Ti", "Ti", "Ti", "Ti", "Ti", "Ti", "Ti", "Ti", "Ti", "N", "N", "N", "N", "N", "N", "N", "N", "N", "Ti", "Ti", "Ti", "Ti", "Ti", "Ti", "Ti", "Ti", "Ti", "N", "N", "N", "N", "N", "N", "N", "N", "N", "Ti", "Ti", "Ti", "Ti", "Ti", "Ti", "Ti", "Ti", "Ti", "N", "N", "N", "N", "N", "N", "N", "N", "N"], "positions_angstrom": [[-3.366, 2.209, 5.5], [-11.03, 2.209, 5.5], [-7.199, 0.388, 5.5], [-7.199, -4.809, 5.5], [-8.489, -2.085, 6.356], [-8.489, 3.112, 6.356], [-12.32, -0.514, 6.356], [-4.656, -0.514, 6.356], [-10.36, -1.188, 5.951], [-2.696, -1.188, 5.951], [-6.528, 3.788, 5.952], [-6.528, -1.41, 5.952], [-7.717, -3.892, 7.166], [-7.717, 1.306, 7.166], [-3.885, 1.293, 7.166], [-11.549, 1.293, 7.166], [-1.97, 0.374, 7.127], [-9.634, 0.374, 7.127], [-5.802, 2.224, 7.127], [-5.802, -2.974, 7.127], [-14.597, -0.432, 8.102], [-6.932, -0.432, 8.102], [-10.766, -2.167, 8.102], [-10.766, 3.03, 8.102], [-8.235, -2.992, 8.992], [-8.235, 2.206, 8.992], [-4.404, 0.393, 8.992], [-12.068, 0.393, 8.992], [-5.556, 3.013, 9.909], [-5.556, -2.185, 9.909], [-9.388, -0.414, 9.909], [-1.724, -0.414, 9.909], [-7.485, 3.898, 9.95], [-7.485, -1.299, 9.95], [-11.317, -1.299, 9.95], [-3.652, -1.299, 9.95], [-4.805, 1.292, 10.862], [-12.469, 1.296, 10.869], [-8.644, -3.918, 10.853], [-8.658, 1.287, 10.889], [-6.739, 0.437, 10.872], [-14.391, 0.424, 10.862], [-10.577, -3.021, 10.877], [-10.581, 2.195, 10.915], [-11.713, -0.396, 11.824], [-4.085, -0.416, 11.84], [-7.871, -2.234, 11.751], [-7.904, 2.997, 11.8], [-5.297, 2.224, 12.699], [-5.281, -3.008, 12.748], [-1.554, 0.352, 12.686], [-9.216, 0.434, 12.766], [-14.132, -0.336, 13.594], [-6.472, -0.301, 13.566], [-10.342, -2.214, 13.699], [-10.336, 2.96, 13.767], [-12.179, -1.174, 13.689], [-4.564, -1.285, 13.742], [-8.417, -1.321, 13.477], [-8.407, 3.858, 13.619], [-9.603, -3.897, 14.661], [-9.49, 1.259, 14.832], [-5.721, 1.322, 14.666], [-13.416, 1.27, 14.7], [-7.694, -3.114, 14.359], [-7.657, 2.148, 14.546], [-3.817, 0.48, 14.562], [-11.443, 0.487, 14.907], [-8.627, -0.645, 15.374], [-0.963, -0.342, 15.409], [-5.238, 3.176, 15.396], [-5.536, -2.077, 15.479], [-13.45, 0.483, 16.999], [-16.059, 2.156, 17.216], [-17.846, -0.099, 17.461], [-19.253, -2.48, 17.464], [-18.533, 3.878, 17.289], [-20.205, 1.537, 17.426], [-21.991, -0.624, 17.477], [-15.118, -1.926, 17.411], [-24.546, 1.096, 17.289], [-20.687, 3.622, 17.4], [-15.582, 0.14, 17.351], [-17.274, -2.106, 17.395], [-11.331, 0.734, 17.266], [-18.111, 1.891, 17.485], [-19.877, -0.468, 17.223], [-13.83, 2.466, 17.411], [-22.363, 1.306, 17.482], [-16.42, 4.209, 17.406], [-11.337, 0.72, 19.51], [-13.871, 2.446, 19.448], [-15.548, 0.172, 19.44], [-17.234, -2.144, 19.493], [-16.426, 4.206, 19.442], [-18.116, 1.905, 19.53], [-19.849, -0.434, 19.491], [-20.688, 3.635, 19.437], [-22.401, 1.321, 19.525], [-13.436, 0.445, 19.426], [-15.994, 2.181, 19.434], [-17.695, -0.126, 19.51], [-19.391, -2.453, 19.496], [-18.556, 3.92, 19.437], [-20.251, 1.604, 19.495], [-21.967, -0.715, 19.505], [-15.139, -1.857, 19.487], [-24.528, 1.026, 19.46], [-13.441, 0.448, 21.606], [-15.995, 2.18, 21.606], [-17.699, -0.13, 21.606], [-19.402, -2.44, 21.606], [-18.55, 3.912, 21.606], [-20.253, 1.602, 21.606], [-21.957, -0.708, 21.606], [-15.144, -1.862, 21.606], [-24.511, 1.025, 21.606], [-20.679, 3.624, 21.606], [-15.57, 0.159, 21.606], [-17.273, -2.151, 21.606], [-11.312, 0.736, 21.606], [-18.124, 1.891, 21.606], [-19.828, -0.419, 21.606], [-13.866, 2.469, 21.606], [-22.382, 1.314, 21.606], [-16.421, 4.201, 21.606], [-11.312, 0.736, 23.718], [-13.866, 2.469, 23.718], [-15.57, 0.159, 23.718], [-17.273, -2.151, 23.718], [-16.421, 4.201, 23.718], [-18.124, 1.891, 23.718], [-19.828, -0.419, 23.718], [-20.679, 3.624, 23.718], [-22.382, 1.314, 23.718], [-13.441, 0.448, 23.718], [-15.995, 2.18, 23.718], [-17.699, -0.13, 23.718], [-19.402, -2.44, 23.718], [-18.55, 3.912, 23.718], [-20.253, 1.602, 23.718], [-21.957, -0.708, 23.718], [-15.144, -1.862, 23.718], [-24.511, 1.025, 23.718]]}, "run_times": ["search of a film's placings with PET-MAD (144 atoms): 116 s on 16 vCPUs (AMD EPYC).", "r²SCAN+rVV10 relaxation of a slab, 5 runs (72 to 144 atoms): 82 to 654 s each on 16 vCPUs (AMD EPYC, Intel Xeon)."]}